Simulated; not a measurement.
{"formula": "Cs2TlCrI6", "space_group": "Fm-3m", "property": "refractive index and optical absorption", "method": {"name": "r²SCAN+U+rVV10 by independent particles, moved to HSE06's gap, without excitons, local fields, phonons or spin–orbit coupling", "program": "dft", "known_error": "We have no test on magnets, and in our tests on 54 other crystals with direct gaps over 1.2 eV, it missed the refractive index measured below the gap by 3% on average."}, "notes": ["In a magnet one shift for all transitions is crude, and those within an ion's own shell, which colour many such crystals, are missing. Its magnetic order, with its orbitals, has less symmetry than the given structure, and so adds to any difference between polarisations. Domains, or warmth, would average that part out.", "Spin–orbit coupling, which is left out, narrows the band gap by an estimated 0.25 eV, and may move the onsets by as much.", "The onsets share the error of HSE06's gap. In our tests on 44 magnetic insulators of 3d metals, HSE06 missed the measured gap, mostly an edge of absorption, by 0.7 eV on average, and was usually too wide.", "The remaining notes are on the crystal's structure and ground state.", "In our tests on five chlorides and bromides, the gap in r²SCAN with a U was up to 1.5 eV too narrow.", "With spin–orbit coupling a gap in r²SCAN+U+rVV10 is usually too narrow, so it needn't be nearer the real one than the gap without.", "r²SCAN+U+rVV10 can choose the wrong magnetic order, or give one to a crystal that really has none."], "caution": "Some of these results are doubtful; see the notes after them.", "structure": {"cell": {"a": 11.967}, "sites": [["Cs", "8c", 0.25, 0.25, 0.25], ["Tl", "4a", 0, 0, 0], ["Cr", "4b", 0.5, 0.5, 0.5], ["I", "24e", 0.2698, 0, 0]], "relaxed_in": "r²SCAN+U+rVV10 (U = 1 eV on Cr)", "starting_structure": "a calculated one from the Alexandria database"}, "values": {"refractive_index_at_long_wavelengths": 2.36, "electronic_permittivity": 5.59, "refractive_index_at_589_nm": 2.7, "abbe_number": null, "onset_of_direct_absorption_at_1_per_μm_eV": 1.9, "onset_above_band_gap_eV": 0.02, "onset_of_direct_absorption_at_10_per_μm_eV": 1.96, "direct_absorption_at_589_nm_per_μm": 35, "efficiency_of_an_ideal_solar_cell_0.5_μm_thick_by_direct_absorption_percent": 24.5}, "ground_state": {"method": "r²SCAN+U+rVV10", "program": "dft", "energy_above_hull_meV_per_atom": 33, "magnetic_order": "antiferromagnetic"}, "notes_on_the_results": {"notes": ["Every transition is moved up by 0.46 eV, which makes the least direct gap 1.90 eV, as in HSE06. That is also its band gap, to within 0.02 eV.", "The transition across r²SCAN+U+rVV10's least direct gap is allowed: its Kane energy 2|p|²/m is 1.38 eV, as a mean over polarisations. Several states lie at each end, and the Kane energy is summed over those at one end.", "The polarisations' onsets lie close together: their spread, from where one reaches 1 per μm to where all do, is 0.05 eV.", "Up to 9 eV, the mean ε₂, smoothed by 0.1 eV, has peaks of 10 at 2.2 eV, 4.5 at 4.1 eV and 6.2 at 7.2 eV.", "Light of 589 nm lies above the direct gap, so the index there is the real part of a complex one, which we haven't tested and which can change fast with the wavelength. The mean index doesn't rise from 656 nm to 486, where it is 3.52 and 1.17, so it has no Abbe number.", "Sunlight (AM1.5G) offers 17.4 mA/cm² above the band gap of 1.88 eV, of which a film 500 nm thick on a mirror, with no reflection at its front, absorbs 16.8. With only the radiative loss of a perfect absorber with that gap, a film's efficiency would be 24.5%.", "The order of its spins splits polarisations that the given structure makes alike, so the spread of the onsets is unsure, and the birefringence may owe something to that order.", "The remaining notes are on the crystal's structure and ground state.", "In its magnetic order, a distortion strains the crystal by up to 0.2%, which is averaged out in the structure that is given.", "The ground state's band edges weren't searched for again with spin–orbit coupling, so its gap with that may be too wide."]}, "run_times": {"this_property": ["HSE06 single point with band energies (20 atoms, 16 k-points, bands at 2 k-points, spin-polarised): 68 s on 32 vCPUs (Intel Xeon).", "PBEsol+U single point (20 atoms, 4 k-points, spin-polarised): 15 s on 4 vCPUs (Intel Xeon).", "HSE06 single point (20 atoms, 16 k-points, spin-polarised): 77 s on 32 vCPUs (Intel Xeon).", "r²SCAN+U+rVV10 single point with independent-particle optics (20 atoms, 49 k-points, 298 bands, k·p interpolation between the k-points, spin-polarised): 1.9 min on 16 vCPUs (Intel Xeon).", "r²SCAN+U+rVV10 single point with independent-particle optics (20 atoms, 49 k-points, 1 k-point for the optics, 47 empty bands, spin-polarised): 84 s on 16 vCPUs (Intel Xeon).", "Together these used 2.2 vCPU-hours."]}}